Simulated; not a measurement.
{"formula": "Ge", "space_group": "Fd-3m", "property": "point defect", "of": {"defect": "Ga on Ge's site"}, "method": {"name": "DD-RSH-CAM supercell at one k-point, with the atoms relaxed from where r²SCAN left them after a search in PBEsol, and corrected for its size, with r²SCAN's changes of energy in a larger supercell of 128 atoms", "program": "VASP 6.6.1, with our DFT code for the band gap and the permittivities, and pydefect 0.10.1 for the correction", "known_error": "Four deep acceptors' levels were 0.4 to 1.2 eV deeper than measured; those tests had no larger supercell and no relaxation in the hybrid. This method failed a later check on impurities in Ge, which was that check's only host with a gap under 1 eV. It missed 3 of 7 measured levels, and we allowed at most a fifth. With each missed one put at a band edge, it was off by 30% of the gap on average, and a guess of mid-gap by 38%. That leaves out 23 more, which it hadn't settled or hadn't been run for."}, "notes": ["Only the nearest neighbours are listed, so longer bonds may be left out.", "A shallow level's depth isn't the hybrid's own, since the model takes its mass and permittivity from the study in r²SCAN."], "caution": "Some of these results are doubtful; see the notes after them.", "values": {"host_band_gap_eV": 0.69, "stable_charges": [0, -1], "transition_levels": [{"charges": "0/-1", "above_valence_band_eV": 0.01, "below_conduction_band_eV": 0.68, "kind": "shallow acceptor"}]}, "measured": ["Measured on Ge (Fd-3m): defect level above the valence band 10.97 meV (for Ga, acceptor, ionisation energy).", "Measured on Ge (Fd-3m): defect level above the valence band 0.011 eV (for Ga, shallow acceptor).", "Measured on Ge (Fd-3m): defect level above the valence band 11 meV, or 0.011 eV (for Ga, acceptor, approximate).", "Measured on Ge (diamond, Fd-3m): defect level above the valence band 0.011 eV (for Ga, acceptor).", "Measured on Ge (Fd-3m): defect level above the valence band 11 meV (for Ga, acceptor, approximate)."], "structure": {"origin_choice": 2, "cell": {"a": 5.673}, "sites": [["Ge", "8a", 0.125, 0.125, 0.125]], "relaxed_in": "r²SCAN", "starting_structure": "a measured one from the Crystallography Open Database"}, "ground_state": {"method": "r²SCAN", "program": "our DFT code", "energy_above_hull_meV_per_atom": 0, "magnetic_order": "none"}, "notes_on_the_results": {"notes": ["Charges from +1 to −1 were calculated, in a supercell of 54 atoms whose images lie 12.0 Å apart. There, at one mean-value k-point, away from Γ, VASP relaxed six defect structures with PBEsol, and then, with r²SCAN, the best at each charge that the defect held. A relaxation stops, often at its first step in the second functional, once it is predicted to gain under 4 meV more in the first or 8 meV in the second, and that gain is counted. One that runs out of steps may have up to 50 meV left. The size correction (after Kumagai and Oba) uses a static permittivity of 17.5. Across a direct gap of only 0.37 eV that permittivity may be too large, and so the correction too small.", "VASP then relaxed the perfect cell and two of the defect's structures in DD-RSH-CAM, on the same lattice. The perfect cell's atoms hardly moved. The valence-band top is the perfect cell's highest level, moved by r²SCAN's step from its k-point to the true top, and the gap of 0.7 eV is DD-RSH-CAM's by our DFT code. DD-RSH-CAM's share of exact exchange falls from 100% at short range to 6% at long range, which is the inverse of the crystal's electronic permittivity, and is half way between at 0.4 Å.", "With r²SCAN, VASP also relaxed the states that are stable or nearly so in a larger supercell, of 128 atoms whose images lie 16.0 Å apart, and corrected them likewise. That changed their energies by −0.01 eV at −1. DD-RSH-CAM wasn't run in that cell, and its energies at those charges are given the same changes.", "As the Fermi level rises through the gap, the defect's charge goes from 0 to −1. (0/−1) is shallow: no deeper state of its hole was found, and a hydrogen-like model with a calculated band mass of 0.27 free-electron masses binds it by roughly 0.012 eV. No positive state was found to be stable in the gap.", "Counting from the valence-band top, the study from r²SCAN's energies, in HSE06's gap of 0.8 eV, has (0/−1) shallow, about 0.012 eV from the valence-band top by a hydrogen-like model.", "At a charge of −1, it has 4 Ge at 2.44 Å, where Ge had 4 Ge at 2.46 Å.", "In DD-RSH-CAM some of the charge is in a band at a charge of 0, so that state is left out.", "The defect's own relaxation in DD-RSH-CAM gained 0.01 eV at −1.", "These further numbers aren't settled. A state at a charge of 0 isn't counted, since some of the charge is in a band. If it is counted, then by DD-RSH-CAM's own states, at 0 and −1, (0/−1) lies 0.11 eV above the valence-band top. The energy of so spread a hole depends on the cell. At its one k-point, the perfect crystal's highest filled level lies 0.22 eV below the valence-band top, and the hole gains up to 0.10 eV by exchange with itself.", "The remaining notes are on the crystal's structure and ground state.", "In r²SCAN, a gap as narrow as this crystal's is often half the real one, or less."]}, "run_times": {"this_property": ["Our DFT code, r²SCAN DFPT permittivity and Born charges with their ground state (2 atoms, 9×9×9 k-mesh, 9×9×9 k-mesh for the density and further k-points of its own for the field's response): 17 s on 4 vCPUs (Intel Xeon).", "Our DFT code, RPA@r²SCAN dielectric matrix at one q-point with its ground state (2 atoms, 2×2×2 k-mesh, 410 empty bands, 150 eV screening cutoff): 4 s on 4 vCPUs (Intel Xeon).", "Our DFT code, DD-RSH-CAM single point (2 atoms, 7×7×7 k-mesh): 5 s on 16 vCPUs (AMD EPYC).", "Our DFT code, DD-RSH-CAM's screened stand-in single point with band energies (2 atoms, 7×7×7 k-mesh, bands at 3 k-points): 13 s on 16 vCPUs (AMD EPYC).", "Our DFT code, r²SCAN single point (2 atoms, 6×6×6 k-mesh): 4 s on 4 vCPUs (Intel Xeon).", "Our DFT code, HSE06 single point with band energies (2 atoms, 7×7×7 k-mesh, bands at 3 k-points): 10 s on 16 vCPUs (AMD EPYC).", "Our DFT code, r²SCAN single point with band energies (2 atoms, 7×7×7 k-mesh, bands at 4 k-points): 5 s on 4 vCPUs (Intel Xeon).", "Our DFT code, r²SCAN DFPT Γ-point phonons, permittivity and Born charges with their ground state (2 atoms, 9×9×9 k-mesh, 9×9×9 k-mesh for the density and further k-points of its own for the field's response): 20 s on 4 vCPUs (Intel Xeon).", "pydefect, finite-size charge corrections, 7 runs: 2 s each on 4 vCPUs (AMD EPYC), summing to 14 s.", "Its runs, timed or not, include those on the perfect crystal, and the semilocal search for the defect's structures."]}}